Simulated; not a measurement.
{"formula": "Ca3Al2N4", "space_group": "Pnna", "property": "relaxed structure and formation energy", "method": {"name": "r²SCAN", "program": "dft", "known_error": "On compounds other than oxides and halides in our tests, it missed measured formation enthalpies by 0.06 eV per atom and volumes by 1.6% on average. Its competing phases and elements may have used any of our builds. Put on one zero, their energies agreed within 0.13 meV per atom in nine of ten, but about one magnetic run in fifty ended in another state."}, "notes": ["A learned potential took the relaxation's first steps, and DFT finished it. No distortion of lower symmetry was looked for, except any that an order of spins or orbitals brings, so the crystal may be unstable against one.", "The hull is built from a list of measured and predicted phases of these elements, in the same method. Most of those were relaxed by a learned potential and then loosely by DFT, which in a few left the potential's cell as it was.", "A label such as Ca1 counts that element's sites, in the structure's order.", "The formation energy is relative to fcc Ca, fcc Al and N₂ molecules.", "The gap in r²SCAN is typically 20 to 30% too narrow, by our tests."], "structure": {"cell": {"a": 5.637, "b": 9.724, "c": 9.019}, "sites": [["Ca", "4c", 0.25, 0, 0.0969], ["Ca", "8e", 0.1173, 0.1548, 0.4148], ["Al", "4c", 0.25, 0, 0.7703], ["Al", "4d", 0.6661, 0.25, 0.25], ["N", "8e", 0.0086, 0.0963, 0.6663], ["N", "8e", 0.1194, 0.6466, 0.6231]], "relaxed_in": "r²SCAN", "before_relaxation": {"source": "a calculated one from the Open Quantum Materials Database", "space_group": "Pnna", "cell": {"a": 5.638, "b": 9.741, "c": 8.999}, "sites": [["Ca", "4c", 0.25, 0, 0.0966], ["Ca", "8e", 0.1168, 0.1546, 0.4146], ["Al", "4c", 0.25, 0, 0.7699], ["Al", "4d", 0.665, 0.25, 0.25], ["N", "8e", 0.0066, 0.0959, 0.6656], ["N", "8e", 0.1182, 0.6469, 0.6222]]}}, "values": {"formation_energy_eV_per_atom": -1.331, "energy_above_hull_meV_per_atom": 9, "cohesive_energy_eV_per_atom": 4.95, "band_gap_eV": 3.04, "gap_is_direct": true, "least_direct_gap_eV": 3.04, "density_g_per_cm3": 3.09, "volume_Å3_per_atom": 13.73, "magnetic_order": "none", "dimensions_of_bonding": 3, "is_polar": false, "nearest_neighbours_Å": {"Al–N": 1.87, "Ca–N": 2.37}, "neighbours": {"Ca1": "6 N (2 at 2.53, 2 at 2.55 and 2 at 2.75 Å)", "Ca2": "6 N at 2.37 to 3.08 Å and 3 Al (1 at 3.06, 1 at 3.09 and 1 at 3.17 Å) [1 more N at 3.55 Å]", "Al1": "4 N (2 at 1.87 and 2 at 1.90 Å) and 2 Al at 2.48 Å [AlN₄ tetrahedron, angles 99 to 121°]", "Al2": "4 N (2 at 1.90 and 2 at 1.94 Å) and 2 Al at 2.48 Å [AlN₄ tetrahedron, angles 97 to 124°]", "N1": "2 Al at 1.90 Å (82° apart) and 4 Ca at 2.39 to 2.75 Å", "N2": "2 Al at 1.87 and 1.94 Å (81° apart) and 5 Ca (3 at 2.37 to 2.55 and 2 at 2.95 to 3.08 Å)"}, "shortest_distances_of_other_pairs_Å": {"Ca–Al": 2.95, "Ca–Ca": 3.21}, "lowest_mixture_of_other_formulas": [{"formula": "Ca3Al3N5", "space_group": "P-1", "share_of_atoms": 0.611, "formation_energy_eV_per_atom": -1.398, "structure_is_from": "the Materials Project"}, {"formula": "Ca3AlN3", "space_group": "P2_1/c", "share_of_atoms": 0.389, "formation_energy_eV_per_atom": -1.209, "structure_is_from": "the Materials Project"}], "energy_above_that_mixture_meV_per_atom": -6}, "measured": ["Measured on Ca3Al2N4 (monoclinic, second polymorph): density 3.166 g/cm³ (single crystal, calculated from X-ray cell).", "Measured on Ca3Al2N4 (monoclinic, first polymorph): density 3.097 g/cm³ (single crystal, calculated from X-ray cell).", "Measured on Ca3Al2N4 (C2/c): volume 13.42 Å³/atom (293 K, diffraction)."], "notes_on_the_results": {"notes": ["Through its 6 N, Ca1 shares faces with 2 Ca, edges with 4 Ca and 3 Al, and corners with 8 Ca (Ca–N–Ca 120 to 161°) and 6 Al. Through its 6 N, Ca2 shares a face with 1 Ca, edges with 6 Ca and 3 Al, and corners with 6 Ca (Ca–N–Ca 120 to 161°) and 6 Al. Through its 4 N, Al1 shares edges with 5 Ca and 2 Al, and corners with 8 Ca. Through its 4 N, Al2 shares edges with 4 Ca and 2 Al, and corners with 10 Ca.", "The crystal lies 9 meV per atom above another structure of this formula, a measured one (COD 4321678) in space group P2_12_12_1. That structure has a formation energy of −1.339 eV per atom and 13.6 Å³ per atom, and is listed with 72 atoms in its primitive cell. On its own mesh of k-points, that structure's gap is 2.8 eV in r²SCAN.", "No moments survive from a start with parallel spins.", "The band gap is direct, at Γ. The valence bands are as high at a point near k = (0.49, 0.08, 0.5), to within 0.01 eV. Here k is in the reciprocal axes of the conventional cell."]}, "run_times": {"relaxation_and_ground_state": ["The learned potential PET-MAD, first guess at the structure, which DFT may not use (36 atoms): 16 s on 4 vCPUs (AMD EPYC).", "r²SCAN single point, 2 runs (36 atoms): 10 s (24 k-points, spin-polarised) and 12 s (90 k-points) on 16 vCPUs (AMD EPYC).", "r²SCAN relaxation (36 atoms, 24 k-points, 6 steps): 13 s on 16 vCPUs (AMD EPYC).", "r²SCAN single point with band energies, 3 runs (36 atoms, 24 k-points): from 8 s (bands at 17 k-points) to 11 s (bands at 57 k-points) on 16 vCPUs, summing to 29 s.", "Together these used 18 vCPU-minutes."]}}